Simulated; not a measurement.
{"title": "Electromigration: the electrons' wind on dissolved Ru as it jumps into a vacancy of Mo", "method": "Plane-wave PAW DFT, at 570 eV with a Fermi–Dirac smearing of 0.1 eV and no spin–orbit coupling, in a cell of 64 sites at the cold lattice. r²SCAN relaxed this named jump's ends, from shaken starts, and its path, by a nudged elastic band of five images, and searched its start and top for lower electronic states. Other routes through the crystal weren't searched here. On a spline through that band, and with no further relaxation, 9 images (half of them by symmetry) gave self-consistent Hamiltonians on 5×5×5 k-points, which the program projected on s, p and d orbitals on 2×2×2. The highest energy is that of a parabola through the top three. The wind is from our own script, and not from that program. It sets each Hamiltonian into the infinite crystal, solves for the scattered waves at the Fermi level (broadened by 0.06 eV) to all orders, fills them as a current would with one relaxation time for all, and sums their work on the atom and its yielding neighbours. Between images it interpolates the Hamiltonians by a cubic, and takes more points of that wherever the force peaks. PBEsol, RPBE and LAK take the same path, scaled to each one's own volume of the crystal, and start from the same spin state. This is a jump in the bulk, whereas atoms in a thin line mostly move along its boundaries and faces. LAK's energies aren't given.", "our tests": "From cells of 64 sites to ones of 108 or 125, r²SCAN's K changed by 1 to 11% for the own atoms of Al, Cu and Mo, by 9 µΩ·cm (over half of a value near zero) for Rh's, and by 40% for Ni in NiAl. From about 100 sites to twice as many, it changed by 7% for that jump and by 4% for one of Al in CuAl2. Twice as many images changed it by 2% or less for Mn in Cu and Nb in Al3Nb, by 3 and 12 µΩ·cm (17% and nearly all, of values near zero) for Ir in IrAl and Rh in RhSi, and by 6 to 48% for Co in Cu, Rh, Ir, W and Co2Si, whose electronic state seems to switch on the way. A band of 11 images changed it by at most 5% in five crooked jumps, and twice the broadening raised Mo's by 11%. On unrelaxed jumps in PBEsol, a rough second route through the program's own linear response gave the force at the top within about 15% in Cu and Al and 35% in Mo. The single relaxation time is untested, and matters most where electrons and holes nearly cancel.", "lab check": "This method missed its lab check. Against 14 firmly measured effective charges times resistivities, nearly all in noble or simple metals, the main method had the wrong sign in 1 (sodium, whose cold cell distorted), and erred by a factor of 1.7 on average, with a wrong sign counted as tenfold. Against 14 less certain ones it had the wrong sign in 4, and the factor was 3.3. In transition metals its sign was wrong in 3 of 4. Most measurements include the direct force, and laboratories differ severalfold. We found none for Ru, Mo, Rh, Ir, W or a compound.", "host": {"formula": "Mo", "structure": "bcc", "space group": "Im-3m (229)", "a, b and c in r²SCAN, Å": [3.151, 3.151, 3.151]}, "jump": {"sites": "from the Mo site to another", "length, Å": 2.73, "in units of a, b and c": [0.5, 0.5, 0.5]}, "result": {"about": "K is the current's work over the whole jump, divided by the jump's length, the charge e and the current density. It's negative where the atom is pushed along the electrons' flow, towards the anode, and K over the metal's resistivity is the wind's part of this jump's effective charge Z*. The field's direct force isn't in it. An element's measured Z* combines all the jumps that carry it through the crystal, and a solute's also has the flow of vacancies around it.", "the wind's coefficient K, in µΩ·cm, for a current along the jump": {"r²SCAN": -144, "PBEsol": -140, "RPBE": -147, "LAK": -148}, "K with the Fermi level 0.05 eV lower and higher, in r²SCAN": [-131, -151], "direction": "As calculated, with the current along the jump, the wind pushes it along the electrons' flow in each method, and their range is 6% of their mean. K's real sign may be the opposite, since this method often had the wrong sign against the few, uncertain measurements in transition metals.", "the size of its mean force at 10 MA/cm², in r²SCAN, eV/µm": 0.14, "the highest energy over the start, with no current, eV": {"r²SCAN": 1.14, "PBEsol": 1.03, "RPBE": 0.95}, "rates": {"about": "The common logarithm of (kT/h) exp(−E/kT), per second, for this jump once the vacancy is there, with the highest energy as E. The prefactor is assumed, so it may be a power of ten or two off. In our tests, larger cells changed such barriers by up to 7%, or by up to about 2.5 powers of ten at 105 °C.", "105 °C": {"r²SCAN": -2.3, "PBEsol": -0.8, "RPBE": 0.2}, "400 °C": {"r²SCAN": 4.6, "PBEsol": 5.4, "RPBE": 6.0}}}, "along the path, in r²SCAN": {"the atom's progress along the jump at each image, Å": [-0.01, 0.33, 0.67, 1.02, 1.36, 1.71, 2.06, 2.4, 2.74], "energy at each image, eV": [0.0, 0.31, 0.77, 1.05, 1.14, 1.05, 0.77, 0.31, 0.0], "K in each stretch between images, µΩ·cm": [-296, -234, -29, -11, -11, -29, -234, -296], "its nearest atoms in r²SCAN, Å": {"at the start": ["1 Mo at 2.71", "3 Mo at 2.72", "3 Mo at 2.73", "3 Mo at 3.12", "3 Mo at 3.13"], "at the top": ["6 Mo at 2.65"]}, "the whole defect's resistivity, µΩ·cm per at.%": {"by our script, with Ziman's formula, along the jump": {"at the start": 7.53, "at the middle image": 12.4}, "at the start, as a mean over directions": {"by that formula": 7.39, "by the program's own solver, in r²SCAN": 6.39}}}, "series": ["The electrons' wind on dissolved Ru in conductors for wiring", "The electrons' wind on atoms that jump 2.73 Å into a vacancy of Mo"], "structures, in r²SCAN": {"crystal": {"primitive vectors, Å": [[-1.5755, 1.5755, 1.5755], [1.5755, -1.5755, 1.5755], [1.5755, 1.5755, -1.5755]], "atoms, Å": ["Mo 0 0 0"], "supercell, in primitive vectors": [[4, 0, 0], [0, 4, 0], [0, 0, 4]]}, "the jump's two sites, Å": [[0.0, 0.0, 0.0], [1.5755, 1.5755, 1.5755]], "the atom and its nearest at the start, from its first site": ["Ru -0.009 -0.008 -0.008", "Mo -1.573 -1.573 -1.572", "Mo -1.538 1.581 1.58", "Mo 1.58 1.58 -1.537", "Mo 1.58 -1.539 1.58", "Mo -1.574 -1.574 1.592", "Mo -1.573 1.592 -1.574", "Mo 1.592 -1.574 -1.574", "Mo 3.107 0.014 0.015", "Mo 0.015 0.013 3.108", "Mo 0.013 3.109 0.014", "Mo -3.136 -0.003 -0.004", "Mo -0.004 -3.136 -0.003", "Mo -0.003 -0.003 -3.135"], "the atom and its nearest at the top, from its first site": ["Ru 0.788 0.789 0.789", "Mo 3.184 -0.009 -0.01", "Mo -1.608 1.585 1.586", "Mo 1.585 1.586 -1.609", "Mo 1.587 -1.608 1.587", "Mo -0.011 3.184 -0.012", "Mo -0.009 -0.011 3.184", "Mo 0.033 3.096 3.095", "Mo 3.098 0.032 3.096", "Mo 1.542 -1.521 -1.52", "Mo 3.097 3.098 0.033", "Mo -1.522 1.543 -1.521", "Mo -1.522 -1.523 1.542", "Mo 1.579 4.702 1.579", "Mo 1.58 1.579 4.702", "Mo 4.703 1.58 1.581", "Mo -0.003 -3.126 -0.004", "Mo -0.005 -0.004 -3.126", "Mo -3.127 -0.004 -0.006", "Mo 3.165 3.164 3.166", "Mo -1.589 -1.588 -1.591"]}, "run_times": ["r²SCAN relaxation of the perfect crystal (1 atoms): 5 s on 8 vCPUs (AMD EPYC).", "r²SCAN relaxations and nudged elastic band in the DFT code (63 atoms): 4,436 s on 16 vCPUs (AMD EPYC).", "r²SCAN single points along a jump, with their models in local orbitals, in the DFT code (63 atoms): 1,763 s on 16 vCPUs (AMD EPYC).", "PBEsol stresses of the perfect crystal, for its volume, in the DFT code (1 atoms): 10 s on 8 vCPUs (AMD EPYC).", "PBEsol single points along a jump, with their models in local orbitals, in the DFT code (63 atoms): 1,576 s on 16 vCPUs (Intel Xeon).", "RPBE stresses of the perfect crystal, for its volume, in the DFT code (1 atoms): 6 s on 8 vCPUs (AMD EPYC).", "RPBE single points along a jump, with their models in local orbitals, in the DFT code (63 atoms): 832 s on 16 vCPUs (AMD EPYC).", "LAK stresses of the perfect crystal, for its volume, in the DFT code (1 atoms): 7 s on 8 vCPUs (AMD EPYC).", "LAK single points along a jump, with their models in local orbitals, in the DFT code (63 atoms): 1,264 s on 16 vCPUs (AMD EPYC).", "r²SCAN residual resistivity in the DFT code (63 atoms): 137 s on 16 vCPUs (AMD EPYC)."]}